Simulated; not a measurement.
{"formula": "Y8ZnAs3Te4", "space_group": "R-3m", "property": "electric field gradients and quadrupole couplings", "method": {"name": "r²SCAN+rVV10", "program": "dft", "known_error": "In our tests on 74 crystals, 83 quadrupole couplings of various elements lay typically 10% from the measured ones, and within 25% four times in five, though small ones can be far off."}, "notes": ["The gradients are for atoms at rest. Vzz is the tensor's principal value of largest size. A coupling is the size of eQVzz/h, for the isotope's tabulated quadrupole moment Q (Stone, IAEA, INDC(NDS)-0833, 2021). A site's number counts its element's sites in the structure's order.", "Spin–orbit coupling is left out, which can move the gradients at and beside Te. In our tests it moved some heavy elements' by next to nothing, and Bi's in Bi₂Se₃ by over half."], "caution": "Some of these results are doubtful; see the notes after them.", "values": {"sites": {"Y1": {"Vzz_1e21_V_per_m2": 0.64, "asymmetry": 0.0}, "Y2": {"Vzz_1e21_V_per_m2": -1.1, "asymmetry": 0.0}, "Zn": {"Vzz_1e21_V_per_m2": null}, "As": {"Vzz_1e21_V_per_m2": -0.89, "asymmetry": 0.62, "Vzz_axis": "at right angles to c", "isotope": "75As", "quadrupole_coupling_size_MHz": 6.68, "highest_NQR_line_MHz": 3.55}, "Te1": {"Vzz_1e21_V_per_m2": 2.61, "asymmetry": 0.0}, "Te2": {"Vzz_1e21_V_per_m2": 3.82, "asymmetry": 0.09}}}, "structure": {"cell": {"a": 8.398, "c": 21.068}, "sites": [["Y", "6c", 0, 0, 0.2609], ["Y", "18h", 0.1649, 0.8351, 0.0738], ["Zn", "3a", 0, 0, 0], ["As", "9e", 0.5, 0, 0], ["Te", "3b", 0, 0, 0.5], ["Te", "9d", 0.5, 0, 0.5]], "relaxed_in": "r²SCAN+rVV10", "starting_structure": "a calculated one from the Alexandria database"}, "ground_state": {"method": "r²SCAN+rVV10", "program": "dft", "energy_above_hull_meV_per_atom": 29, "magnetic_order": "none"}, "notes_on_the_results": {"notes": ["In 10²¹ V/m², Vzz comes out as −0.13 (asymmetry 0.00) at Zn. That isn't given as a value, since it changes much with the k-points.", "By Löwdin's projections, As's p orbital along the axis of Vzz holds 1.35 electrons, and the two across it 1.37 each on average. These counts move charge from anions to cations, so they compare only between sites with like neighbours, and to about 0.03 electron. In our tests an imbalance of under 0.2 electron followed the gradient poorly.", "At Y1, Y2, Te1 and Te2, a coarser mesh of k-points may change the gradient by up to a quarter, or by 0.04 × 10²¹ V/m² where it is small."]}, "run_times": {"this_property": ["r²SCAN+rVV10 single point with electric field gradients, 2 runs (16 atoms): 17 s (6×6×6 k-mesh) and 22 s (448 k-points) on 16 vCPUs (AMD EPYC).", "r²SCAN+rVV10 single point (16 atoms, 8×8×8 k-mesh): 37 s on 16 vCPUs (AMD EPYC).", "Together these used 20 vCPU-minutes."]}}